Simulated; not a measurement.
{"formula": "Y6GaS5", "space_group": "C2/m", "property": "plasma frequency and Fermi velocity", "method": {"name": "r²SCAN", "program": "The DFT code and BoltzTraP2 26.3.1", "known_error": "In our tests on 28 metals, its plasma frequencies missed the measured ones by 13% in the median and were mostly too high, most of all in the magnets Fe and FeSn, at 1.7 and 2.6 times the measured."}, "notes": ["BoltzTraP2 interpolated the bands from 1642 irreducible k-points. The sums over the Fermi surface are at 300 K, without spin–orbit coupling. The plasma frequency is Drude's, unscreened. All electrons are taken to have one mean free path λ, which isn't calculated. Correlations that make electrons heavier are left out."], "structure": {"cell": {"a": 6.875, "b": 11.872, "c": 6.861, "beta": 109.44}, "sites": [["Y", "4i", 0.2483, 0, 0.7515], ["Y", "8j", 0.2485, 0.1659, 0.2486], ["Ga", "2a", 0, 0, 0], ["S", "2d", 0, 0.5, 0.5], ["S", "4g", 0, 0.3338, 0], ["S", "4h", 0, 0.1678, 0.5]], "relaxed_in": "r²SCAN", "starting_structure": "a calculated one from the Alexandria database"}, "values": {"plasma_frequency_eV": 4.28, "rms_fermi_velocity_1e5_m_per_s": 6.95, "resistivity_times_mean_free_path_1e-16_ohm_m2": 19.1, "lowest_plasma_frequency_eV": 4.16, "highest_plasma_frequency_eV": 4.45, "resistivity_times_mean_free_path_along_best_axis_1e-16_ohm_m2": 18.3, "resistivity_times_mean_free_path_along_worst_axis_1e-16_ohm_m2": 19.6}, "ground_state": {"method": "r²SCAN", "program": "dft", "energy_above_hull_meV_per_atom": 3, "magnetic_order": "none"}, "notes_on_the_results": {"notes": ["The plasma frequency is 4.45 eV at 2° from the normal to the ab plane, 4.23 at 2° from a and 4.16 along b, with a root mean square of 4.28. On their own k-mesh, these sums have 0.32 states per eV and atom at the Fermi level.", "The resistivity times λ is 18.3 × 10⁻¹⁶ Ω m² normal to the ab plane, 19.5 along b and 19.6 along a, with a harmonic mean of 19.1."]}, "run_times": {"this_property": ["r²SCAN single point with band energies, 7 runs (12 atoms, 192 k-points): from 14 s (bands at 86 k-points) to 61 s (bands at 1,642 k-points) on 16 vCPUs (AMD EPYC), summing to 3.3 min.", "BoltzTraP2, band interpolation and Boltzmann transport, 4 runs (12 atoms, 5 bands): from 4 s (222 irreducible k-points) to 10 s (1,642 irreducible k-points) on 4 vCPUs (AMD EPYC), summing to 24 s.", "Together these used 55 vCPU-minutes."]}}